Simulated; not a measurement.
{"formula": "PtAs2", "space_group": "Pa-3", "property": "point defect", "of": {"defect": "S on As's site"}, "method": {"name": "r²SCAN supercell at one k-point, searched from several starting structures in PBEsol, corrected for its size, and set against HSE06's band edges", "program": "VASP 6.6.1, with our DFT code for the band edges and the permittivity, and pydefect 0.10.1 for the correction", "known_error": "Twenty donors' levels were 0.15 eV from measured ones on average, but the seven deeper than 0.1 eV were 0.4 off and the worst 1.4; formation energies were 0.5 eV off for Schottky and Frenkel pairs, nearly all in halides, and a like calculation of neutral oxygen vacancies was 0.8 eV off."}, "notes": ["Charges from +1 to −1 were calculated, in a supercell of 48 atoms whose images lie 10.4 Å apart. There, at one mean-value k-point, away from Γ, VASP relaxed ten defect structures with PBEsol, and then, with r²SCAN, the best at each charge that the defect held. A relaxation stops, often at its first step in the second functional, once it is predicted to gain under 4 meV more in the first or 8 meV in the second, and that gain is counted. One that runs out of steps may have up to 50 meV left. The size correction (after Kumagai and Oba) uses a static permittivity of 27.", "Only the nearest neighbours are listed, so longer bonds may be left out."], "caution": "Some of these results are doubtful; see the notes after them.", "values": {"host_band_gap_eV": 0.61, "stable_charges": [1, 0], "further_charges_may_be_stable": true, "transition_levels": [{"charges": "+1/0", "above_valence_band_eV": 0.61, "below_conduction_band_eV": 0.0, "kind": "shallow donor"}], "formation_energy_with_fermi_level_at_valence_band_top_eV": {"+1": -0.28, "0": 0.33}, "formation_energy_with_fermi_level_in_mid_gap_eV": 0.03, "growth_for_these_energies": {"favours_the_defect": "most", "chemical_potentials_from_elements_at_0_K_eV": {"S": -0.26, "As": -0.47}, "in_equilibrium_with": ["solid PtS₂ from the Materials Project"]}}, "structure": {"cell": {"a": 6.009}, "sites": [["Pt", "4a", 0, 0, 0], ["As", "8c", 0.384, 0.384, 0.384]], "relaxed_in": "r²SCAN", "starting_structure": "a measured one from the Crystallography Open Database"}, "ground_state": {"method": "r²SCAN", "program": "our DFT code", "energy_above_hull_meV_per_atom": 0, "magnetic_order": "none"}, "notes_on_the_results": {"notes": ["Aligned by the mean electrostatic potential, HSE06's valence-band top lies 0.13 eV below r²SCAN's, and its conduction-band bottom 0.13 eV above r²SCAN's, whose gap is 0.35 eV with the supercell's settings. These values leave out spin–orbit coupling, which widens the ground state's gap by 0.02 eV. Unless it is said below, a deep level stays put while those edges move, so its depth changes by that edge's shift.", "The level (+1/0) is shallow: no deeper state of its electron was found by a search that began in PBEsol, and a hydrogen-like model with a calculated band mass of 0.18 free-electron masses binds it by under 0.01 eV.", "At a charge of +1, it has 1 As at 2.36 Å and 3 Pt at 2.49 Å, where As had 1 As at 2.42 Å and 3 Pt at 2.51 Å.", "This method can miss carriers that trap themselves on low-spin Co in its oxides, so it may miss one on Pt here, and a shallow level may in truth be deep. At a charge of −1 the extra electrons spread widely from each of the search's usual starting structures that settled in PBEsol, whose conduction band lies too low. So four distorted starting structures were relaxed again at a k-point where that band lies 0.11 eV higher. None gave a settled structure with those electrons localised in the gap. A DX centre isn't ruled out.", "With the Fermi level less than 0.28 eV above the valence-band top its energy is below zero, so it would form until it had pushed the Fermi level back.", "The remaining notes are on the crystal's structure and ground state.", "In r²SCAN, a gap as narrow as this crystal's is often half the real one, or less."]}, "run_times": {"this_property": ["Our DFT code, r²SCAN single point (12 atoms, 54 k-points): 7 s on 4 vCPUs (AMD EPYC).", "Our DFT code, HSE06 single point with band energies (12 atoms, 5×5×5 k-mesh, bands at 3 k-points): 2.0 min on 16 vCPUs (AMD EPYC).", "Our DFT code, r²SCAN single point with band energies (12 atoms, 5×5×5 k-mesh, bands at 4 k-points): 7 s on 4 vCPUs (AMD EPYC).", "Our DFT code, r²SCAN DFPT Γ-point phonons, permittivity and Born charges with their ground state (12 atoms, 5×5×5 k-mesh, further k-points of its own for the field's response): 61 s on 16 vCPUs (Intel Xeon).", "pydefect, finite-size charge corrections, 9 runs: 2 to 3 s each on 4 vCPUs (AMD EPYC), summing to 19 s.", "Its runs, timed or not, include those on the perfect crystal, and any on an element, but not those behind its hull of competing phases."]}}